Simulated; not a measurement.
{"formula": "K4OBrCl", "space_group": "Cmcm", "property": "orbital make-up of the electronic states", "method": {"name": "r²SCAN+rVV10, with Löwdin's projections of the states", "program": "our DFT code", "known_error": "In our tests on 61 crystals, our DFT code and VASP agreed within 0.05 eV on a centre and 1 point on a share nine times in ten, but another choice of orbitals often changes a share by 10 to 60% of itself, and typically moves a centre by 0.1 eV, or by 0.3 for an early metal's d and 0.7 for a metal's p."}, "notes": ["Our DFT code projects the states on free atoms' orbitals, made orthogonal by Löwdin's method, and our own script averages over energy, so counts and shares are approximate.", "A shell's centre is the mean energy of the middle 80% of its filled states, over all its element's atoms, and its marks are the means around their 10% and 90% points. Its count includes its share of the bonds, so a formally empty shell has one too.", "What a shell has below the lowest energy that is counted, as in the 2s bands of N, O and F, is left out, so its count can be short.", "Energies are from the valence-band top, and states are counted down to −12 eV, or −17 for K 3p. A shell may have gaps between its marks, so its centre is a mean and needn't be a level. Weight in a distant band can pull a mark far out, and the centre too.", "The shares of the highest filled and the lowest empty state are means over any states that are degenerate with them. Those within 0.3 eV can differ, since a flatter band nearby can outweigh that state.", "These states are calculated without spin–orbit coupling, which would split Br 4p.", "The remaining notes are on the crystal's structure and ground state.", "The gap in r²SCAN+rVV10 is typically 20 to 30% too narrow, by our tests."], "caution": "Some of these results are doubtful; see the notes after them.", "values": {"filled_shells": {"K 3p": {"electrons_per_atom": 6.0, "centre_eV": -14.23, "lower_mark_eV": -14.8, "upper_mark_eV": -13.3}, "O 2p": {"electrons_per_atom": 5.4, "centre_eV": -0.56, "lower_mark_eV": -0.9, "upper_mark_eV": -0.1}, "Br 4p": {"electrons_per_atom": 5.7, "centre_eV": -4.11, "lower_mark_eV": -4.4, "upper_mark_eV": -4.0}, "Cl 3p": {"electrons_per_atom": 5.8, "centre_eV": -4.25, "lower_mark_eV": -4.4, "upper_mark_eV": -4.1}}, "shares_within_0.3_eV_of_the_valence_band_top_percent": {"O 2p": 92, "the rest": 7}, "shares_within_0.3_eV_of_the_conduction_band_bottom_percent": {"O 2p": 1, "Br 4p": 1, "Cl 3p": 1, "the rest": 97}, "shares_of_the_highest_filled_state_percent": {"O 2p": 94, "the rest": 6}, "shares_of_the_lowest_empty_state_percent": {"the rest": 100}}, "structure": {"cell": {"a": 7.157, "b": 16.079, "c": 7.164}, "sites": [["K", "4c", 0, 0.0893, 0.25], ["K", "4c", 0, 0.4044, 0.25], ["K", "8d", 0.25, 0.25, 0], ["O", "4c", 0, 0.2474, 0.25], ["Br", "4c", 0, 0.605, 0.25], ["Cl", "4c", 0, 0.8909, 0.25]], "relaxed_in": "r²SCAN+rVV10", "starting_structure": "a calculated one from the Alexandria database"}, "ground_state": {"method": "r²SCAN+rVV10", "program": "our DFT code", "energy_above_hull_meV_per_atom": 20, "magnetic_order": "none"}, "notes_on_the_results": {"notes": ["The highest energy at which K 3p holds most of the states is −12.69 eV, and the next band begins 8.15 eV above that.", "The rest of the states lies in shells that aren't named, such as most elements' outer s, or in no orbital, as between the atoms. At the conduction-band bottom it is so large that the named shells are a poor description. Most metals' empty p shells aren't projected on, so their neighbours' counts and shares take in part of that weight."]}, "run_times": {"this_property": ["Our DFT code, r²SCAN+rVV10 single point with density of states (14 atoms, 4×4×4 k-mesh, 648-point k-mesh for the density of states): 36 s on 16 vCPUs (Intel Xeon)."]}}